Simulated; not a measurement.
{"formula": "Na3BiNp2Se6", "space_group": "C2/m", "property": "band gap", "method": {"name": "HSE06, without phonons or spin–orbit coupling", "program": "dft", "known_error": "We have no test on such magnets, and in our tests on four magnetic dioxides of actinides HSE06 missed the measured gap by 0.3 eV on average."}, "notes": ["Whether the gap is direct is judged in the zone of the magnetic cell, which is twice as large as the crystal's primitive cell and folds its bands.", "Spin–orbit coupling, which is left out, may narrow this gap.", "In our tests on 266 insulators with bismuth, it took 0.45 eV off the gap in the median, and up to 1.7.", "HSE06 with spin–orbit coupling isn't set up here for magnets.", "The remaining notes are on the crystal's structure and ground state.", "A partly filled 5f shell has several states in r²SCAN, and a calculation can end in one that is up to 0.1 eV per atom above the lowest, with another gap and another ranking of the magnetic orders.", "The ground state's moments on neptunium are the spins alone, without the orbital moments that spin–orbit coupling brings. The real moments on neptunium, and their order, may be quite different, or they may vanish.", "r²SCAN puts the filled 5f levels of neptunium too high and the empty ones too low, so the real gap may be much wider than r²SCAN's.", "The ground state's band edges weren't searched for again with spin–orbit coupling, so its gap with that may be too wide. The ground state's two gaps alone don't show whether spin–orbit coupling has inverted the bands.", "r²SCAN+rVV10 can choose the wrong magnetic order, or give one to a crystal that really has none."], "caution": "Some of these results are doubtful; see the notes after them.", "values": {"band_gap_eV": 2.39, "gap_type": "indirect", "least_direct_gap_eV": 2.48, "band_gap_with_spin_orbit_eV": null}, "structure": {"cell": {"a": 7.347, "b": 12.654, "c": 7.288, "beta": 109.37}, "sites": [["Na", "2a", 0, 0, 0], ["Na", "4g", 0, 0.3372, 0], ["Bi", "2d", 0, 0.5, 0.5], ["Np", "4h", 0, 0.1684, 0.5], ["Se", "4i", 0.246, 0, 0.7384], ["Se", "8j", 0.2473, 0.3334, 0.7409]], "relaxed_in": "r²SCAN+rVV10", "starting_structure": "a calculated one from the Alexandria database"}, "ground_state": {"method": "r²SCAN+rVV10", "program": "dft", "energy_above_hull_meV_per_atom": 2, "band_gap_eV": 1.39, "band_gap_with_spin_orbit_eV": 0.75, "magnetic_order": "antiferromagnetic", "kind_of_order_is_decided_in_this_method": false}, "notes_on_the_results": {"notes": ["HSE06's state is the lower of two that were found with the d or f orbitals filled differently, by 17 meV per atom.", "The remaining notes are on the crystal's structure and ground state.", "A run with spin–orbit coupling can settle in several states, so it was started both afresh and from the saved density of a run without the coupling. The start from the density gives the values with the coupling, since it ended 184 meV per Np atom below the fresh start, which had a gap of 0.37 eV. These starts can't rule out a still lower state. Each run that read the density was on the DFT code, and its time includes a repeat of the run that saved it.", "Its orders lie further apart than couplings of spins could put them, mostly by their fillings of the 5f orbitals, so the order is in doubt."]}, "run_times": {"this_property": ["HSE06 single point with band energies, with its SCF unconverged (24 atoms, 12 k-points, bands at 5 k-points, spin-polarised): 5.2 min on 32 vCPUs (Intel Xeon).", "HSE06 single point with band energies, 2 runs (24 atoms, 12 k-points, bands at 5 k-points, spin-polarised): 12 to 33 min each on 32 vCPUs (Intel Xeon).", "PBEsol+U single point, 2 runs (24 atoms, 4 k-points, spin-polarised): 30 s to 11 min each on 4 vCPUs (Intel Xeon).", "PBEsol+U search for the lowest filling of the orbitals (24 atoms, 4 k-points, spin-polarised, light settings): 7.5 min on 4 vCPUs (Intel Xeon).", "Together these used 28 vCPU-hours."]}}